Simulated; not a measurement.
{"formula": "Hf6AlSn2", "space_group": "P-62m", "property": "Mössbauer parameters", "of": {"nucleus": "119Sn"}, "method": {"name": "r²SCAN", "program": "dft", "known_error": "In our tests its isomer shifts missed 27 measured ones by 0.12 mm/s on average, and its splittings were typically a quarter off, and too large for tin(II)."}, "notes": ["The parameters are for atoms at rest. Velocities are for the γ ray of 23.87 keV. The splitting has the sign of eQVzz, for the excited level's tabulated quadrupole moment Q of −132 mb (Stone, IAEA, INDC(NDS)-0833, 2021).", "The isomer shift is against CaSnO₃ or SnO₂, from the density at the nucleus by a straight line that is fitted to the measured shifts of 27 sites. How well it ranks similar crystals hasn't been tested.", "Spin–orbit coupling is left out, which can move the gradients at and beside Hf and Sn. In our tests it moved some heavy elements' by next to nothing, and Bi's in Bi₂Se₃ by over half."], "structure": {"cell": {"a": 7.629, "c": 3.843}, "sites": [["Hf", "3f", 0.3952, 0, 0], ["Hf", "3g", 0.7533, 0, 0.5], ["Al", "1a", 0, 0, 0], ["Sn", "2d", "1/3", "2/3", 0.5]], "relaxed_in": "r²SCAN", "starting_structure": "a calculated one from the Alexandria database"}, "values": {"sites": {"Sn": {"isomer_shift_mm_per_s": 1.63, "quadrupole_splitting_mm_per_s": -0.82, "Vzz_1e21_V_per_m2": 9.87, "asymmetry": 0, "Vzz_axis": "along c"}}}, "ground_state": {"method": "r²SCAN", "program": "dft", "energy_above_hull_meV_per_atom": 17, "magnetic_order": "none"}, "notes_on_the_results": {"notes": ["By Löwdin's projections, Sn's valence shell holds 1.28 s and 3.19 p electrons, of which the p orbital along the axis of Vzz holds 0.98 electrons, and the two across it 1.10 each on average. These counts move charge from anions to cations, so they compare only between sites with like neighbours, and to about 0.03 electron. In our tests an imbalance of under 0.2 electron followed the gradient poorly. In a few test crystals an s electron was worth about +3.6 mm/s of shift, and a p electron −0.4."]}, "run_times": {"this_property": ["r²SCAN single point with electric field gradients (9 atoms, 2,541 k-points): 32 s on 16 vCPUs (AMD EPYC).", "r²SCAN single point with electric field gradients (9 atoms, 1,377 k-points): 69 s on 4 vCPUs (AMD EPYC).", "r²SCAN single point (9 atoms, 637 k-points): 55 s on 4 vCPUs (AMD EPYC).", "Together these used 17 vCPU-minutes."]}}